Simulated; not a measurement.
{"formula": "BaHgSnS4", "space_group": "Pnn2", "property": "orbital make-up of the electronic states", "method": {"name": "r²SCAN+rVV10, with Löwdin's projections of the states", "program": "our DFT code", "known_error": "In our tests on 61 crystals, our DFT code and VASP agreed within 0.05 eV on a centre and 1 point on a share nine times in ten, but another choice of orbitals often changes a share by 10 to 60% of itself, and typically moves a centre by 0.1 eV, or by 0.3 for an early metal's d and 0.7 for a metal's p."}, "notes": ["Our DFT code projects the states on free atoms' orbitals, made orthogonal by Löwdin's method, and our own script averages over energy, so counts and shares are approximate.", "A shell's centre is the mean energy of the middle 80% of its filled states, over all its element's atoms, and its marks are the means around their 10% and 90% points. Its count includes its share of the bonds, so a formally empty shell has one too.", "Energies are from the valence-band top, and states are counted down to −17 eV. A shell may have gaps between its marks, so its centre is a mean and needn't be a level. Weight in a distant band can pull a mark far out, and the centre too.", "The shares of the highest filled and the lowest empty state are means over any states that are degenerate with them. Those within 0.3 eV can differ, since a flatter band nearby can outweigh that state.", "The rest of the states lies in shells that aren't named, such as most elements' outer s, or in no orbital, as between the atoms. At the lowest empty state it is so large that the named shells are a poor description. Most metals' empty p shells aren't projected on, so their neighbours' counts and shares take in part of that weight.", "The empty d shell of Ba is projected on for the shares, and not for the counts.", "The d shell of Ba is wide enough to take in part of the neighbours' states, so its weight in the filled states can be too high.", "These states are calculated without spin–orbit coupling, which would split Ba 5p, Hg 5d and Sn 5p.", "The remaining notes are on the crystal's structure and ground state.", "The gap in r²SCAN+rVV10 is typically 20 to 30% too narrow, by our tests."], "caution": "The crystal's structure or ground state is in some doubt; see the notes after the results.", "structure": {"cell": {"a": 10.795, "b": 10.88, "c": 6.637}, "sites": [["Ba", "2a", 0, 0, 0.0314], ["Ba", "2b", 0, 0.5, 0], ["Hg", "4c", 0.1754, 0.1971, 0.5523], ["Sn", "4c", 0.2114, 0.7622, 0.5316], ["S", "4c", 0.0495, 0.756, 0.769], ["S", "4c", 0.0964, 0.2567, 0.2299], ["S", "4c", 0.2267, 0.5798, 0.3182], ["S", "4c", 0.2346, 0.9279, 0.3041]], "relaxed_in": "r²SCAN+rVV10", "starting_structure": "a measured one from the Crystallography Open Database"}, "values": {"filled_shells": {"Ba 5p": {"electrons_per_atom": 6.0, "centre_eV": -11.82, "lower_mark_eV": -12.6, "upper_mark_eV": -11.1}, "Hg 5d": {"electrons_per_atom": 9.9, "centre_eV": -6.15, "lower_mark_eV": -6.8, "upper_mark_eV": -5.1}, "Sn 5s": {"electrons_per_atom": 1.2, "centre_eV": -8.14, "lower_mark_eV": -13.3, "upper_mark_eV": -5.4}, "Sn 5p": {"electrons_per_atom": 2.0, "centre_eV": null, "lower_mark_eV": null, "upper_mark_eV": -2.1}, "S 3p": {"electrons_per_atom": 4.9, "centre_eV": -1.83, "lower_mark_eV": -4.8, "upper_mark_eV": -0.5}}, "shares_within_0.3_eV_of_the_valence_band_top_percent": {"S 3p": 88, "Hg 5d": 6, "Ba 5d": 2, "Sn 5p": 1, "the rest": 4}, "shares_within_0.3_eV_of_the_conduction_band_bottom_percent": {"S 3p": 36, "Sn 5s": 16, "Ba 5d": 9, "Sn 5p": 3, "Hg 5d": 1, "the rest": 35}, "shares_of_the_highest_filled_state_percent": {"S 3p": 89, "Hg 5d": 6, "Ba 5d": 1, "Sn 5p": 1, "the rest": 3}, "shares_of_the_lowest_empty_state_percent": {"S 3p": 32, "Sn 5s": 12, "Hg 5d": 3, "Ba 5d": 1, "the rest": 52}}, "ground_state": {"method": "r²SCAN+rVV10", "program": "our DFT code", "energy_above_hull_meV_per_atom": 3, "magnetic_order": "none"}, "notes_on_the_results": {"notes": ["Part of Sn 5p lies far down, among the s bands, which pull its lower mark down to −12.4 eV, and can pull its centre too, which comes out at −5.64 eV, so neither is given as a value.", "The highest energy at which Ba 5p holds most of the states is −11.50 eV, with no empty range between that and the next filled states.", "The remaining notes are on the crystal's structure and ground state.", "The crystal's relaxation moved far from the starting structure."]}, "run_times": {"this_property": ["Our DFT code, r²SCAN+rVV10 single point with density of states, 2 runs (28 atoms, 36 k-points, 270-point k-mesh for the density of states): 2.3 to 2.5 min each on 16 vCPUs (AMD EPYC).", "Of these, the runs added for the analysis of the shells (methods run: r²SCAN+rVV10) used 40 vCPU-minutes.", "Of these, the runs added for the analysis of the band edges (methods run: r²SCAN+rVV10) used 37 vCPU-minutes.", "A calculation may also rest on runs that weren't added for it."]}}